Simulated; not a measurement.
{"material": "ZrO2 with Mg on 6.25% of the cation sites and Nb on 12.5% of the cation sites, stress-free", "series": ["Fluorite oxides with 2 Mg on cation sites and 4 Nb on cation sites, in a cell of 32 formula units, stress-free: the host changes", "ZrO2 with n Mg on cation sites and 2n Nb on cation sites, in a cell of 32 formula units, stress-free: the number n changes", "ZrO2 with 2 X on cation sites and 4 Nb on cation sites, in a cell of 32 formula units, stress-free: the element X changes"], "method": "Plane-wave PAW DFT in our DFT code, with static nuclei, in a neutral periodic cell of 32 formula units, Zr26Nb4Mg2O64. Structures were searched with the learned potential PET-MAD, which also proposed the steps, and relaxed on r²SCAN+rVV10's forces at the k-point (¼, ¼, ¼). Values in r²SCAN, PBEsol and LDA are each relaxed again in that functional, on its own lattice, and HSE06's are single points on the r²SCAN+rVV10 structures. Energies, gaps and charges are taken on four k-points that include Γ, after a search for lower electronic states, which also tries spin in the main method, and in the others if the gap is narrow. A gap is between the last filled and the first empty level there, a defect's included. The smooth cutoff is centred at 570 eV, or 510 eV in HSE06. The cell's edges are free and its angles held, but for the monoclinic phase's own. The polar phase's long axis is a, its polar and spacer layers alternate along b, and its polar axis is c. Space groups are those of the pure oxides. Each phase was tested for a plateau by relaxing its atoms further, towards 0.001 eV/Å, and then its cell if they moved, and any fall of over 0.5 meV per formula unit was kept. The cations are in one fixed quasi-random arrangement. Coordinations are Hoppe's effective ones, with their weighted bond lengths. The search for the tetragonal phase leans against forms in which Hf and Zr lose their eighth bond, and of two searches for a sevenfold phase, one that keeps it whole is preferred to one that half collapses. Two cells' levels are lined up by the mean electrostatic potential at their O atoms. There is no vibrational, surface or interface energy.", "known_errors": ["The checks against measurements give mean differences, for r²SCAN+rVV10 unless another method is named. Our marks were set beforehand. A value's is in brackets, and changes between compositions or stresses have to be within 50% of their size, with 80% going the right way.", "The polar phase's lattice constants, against measured ones of HfO2 with Ce, Y or Zr and of ZrO2: 0.6% off on 16 values (mark 1%). This met our marks.", "The HSE06 gap, against a film of Hf0.5Zr0.5O2: 6% too high on 1 value (mark 10%). This met our marks.", "The tetragonal phase's energy over the monoclinic's at 0 K, against the heats of that change in hot HfO2 and ZrO2: 28% too high on 2 values (mark 30%); the change is 98% off. This missed our marks.", "Whether the dopants with which one lab found a high remanent polarisation (Y, La, Sr, Ba, Nd, Sm and Er) favour polar over monoclinic HfO2, at 6.25%, more than those with a low one (Al, Ga, In, Mg, Co and Ni): 42 of 42 pairs go the right way. This met our marks. The order within either group wasn't tested.", "Which way HfO2's phases move with more Y, Sr, Ba, Mg or Ce, against experiment: 5 of 6 go the right way. This met our marks. The wrong one is Mg's.", "Other dopants weren't checked, nor the effects of vacancies or strain.", "VASP's r²SCAN+rVV10 differs by 6% on 23 energies (of 36 meV per formula unit on average).", "In undoped crystals, on 33 energies (of 47 meV per formula unit on average), the differences from the RPA are 6% for r²SCAN+rVV10, 33% for r²SCAN, 13% for PBEsol, 35% for LDA and 50% for HSE06.", "A doped cell's stress-free phases are searched twice, the second time harder. So a lower form may remain.", "Another quasi-random arrangement of the dopants changed 84 energies between phases by 24% on average, and 28 meV per formula unit at most."], "energy_over_the_polar_phase_meV_per_formula_unit": {"monoclinic (P2₁/c)": {"r²SCAN+rVV10": -45.9, "r²SCAN": -60.2, "PBEsol": -62.7, "LDA": -50.8, "HSE06": -72.2, "methods_agree_on_the_sign": "yes"}, "antipolar orthorhombic (Pbca)": {"r²SCAN+rVV10": -7.3, "r²SCAN": -2.4, "PBEsol": -5.7, "LDA": -8.4, "HSE06": 0.3, "methods_agree_on_the_sign": "too close to tell"}, "tetragonal (P4₂/nmc)": {"r²SCAN+rVV10": 21.2, "r²SCAN": 22.0, "PBEsol": 22.1, "LDA": 11.1, "HSE06": 22.5, "methods_agree_on_the_sign": "yes"}}, "lowest_of_these": {"r²SCAN+rVV10": "monoclinic", "r²SCAN": "monoclinic", "PBEsol": "monoclinic", "LDA": "monoclinic", "HSE06": "monoclinic"}, "r²SCAN+rVV10_over_the_polar_phase_in_two_other_quasi_random_arrangements_searched_once_meV_per_formula_unit": [{"monoclinic": -42.2, "antipolar": -10.5, "tetragonal": 14.5}, {"monoclinic": -28.2, "antipolar": -11.5, "tetragonal": 22.9, "Pbcn": 70.0}], "changes": {"from": "ZrO2, stress-free", "the monoclinic (P2₁/c) phase's energy over the polar phase's, in meV per formula unit": {"r²SCAN+rVV10": -11.7, "r²SCAN": -9.8, "PBEsol": -10.0, "LDA": -11.3, "HSE06": -9.5, "methods_agree_on_the_sign": "yes"}, "the antipolar orthorhombic (Pbca) phase's energy over the polar phase's, in meV per formula unit": {"r²SCAN+rVV10": 6.5, "r²SCAN": 7.6, "PBEsol": 5.5, "LDA": 4.8, "HSE06": 7.7, "methods_agree_on_the_sign": "yes"}, "the tetragonal (P4₂/nmc) phase's energy over the polar phase's, in meV per formula unit": {"r²SCAN+rVV10": -5.6, "r²SCAN": -8.4, "PBEsol": -3.9, "LDA": 1.0, "HSE06": -9.2, "methods_agree_on_the_sign": "too close to tell"}, "the polar phase's gap, in eV": {"r²SCAN+rVV10": -1.04, "r²SCAN": -1.01, "PBEsol": -0.9, "LDA": -0.95, "HSE06": -1.1, "methods_agree_on_the_sign": "yes"}, "the polar phase's last filled and first empty levels, in eV": {"HSE06": [0.24, -0.86]}}, "phases": {"polar orthorhombic (Pca2₁)": {"search": "PET-MAD relaxed 51 starts, of which 51 kept this phase, and r²SCAN+rVV10 refined 2.", "r²SCAN+rVV10": {"a_b_c_A": [5.255, 5.027, 5.061], "volume_per_cation_site_A3": 33.43, "by_element": {"Nb": {"coordination": 6.3, "bond_A": 2.037, "bader_charge_e": 2.87}, "Zr": {"coordination": 6.6, "bond_A": 2.139, "bader_charge_e": 2.69}, "Mg": {"coordination": 6.2, "bond_A": 2.151, "bader_charge_e": 1.78}, "O": {"coordination": 3.3, "bond_A": 2.123, "bader_charge_e": -1.33}}, "mean_anion_shifts_from_fluorite_A": {"tetragonal_along_a": 0.363, "polar_along_c": 0.276, "antipolar_along_c": 0.284}, "rms_shift_from_the_pure_phase_A": 0.09}, "r²SCAN": {"a_b_c_A": [5.275, 5.039, 5.076]}, "PBEsol": {"a_b_c_A": [5.242, 5.02, 5.051]}, "LDA": {"a_b_c_A": [5.194, 4.984, 5.009]}, "gap_eV": {"r²SCAN+rVV10": 3.36, "r²SCAN": 3.39, "PBEsol": 2.97, "LDA": 2.95, "HSE06": 4.42}}, "monoclinic (P2₁/c)": {"search": "PET-MAD relaxed 51 starts, of which 51 kept this phase, and r²SCAN+rVV10 refined 2.", "r²SCAN+rVV10": {"a_b_c_A": [5.265, 5.094, 5.202], "angles_deg": [90.0, 90.0, 99.1], "volume_per_cation_site_A3": 34.43, "by_element": {"Nb": {"coordination": 6.1, "bond_A": 2.028, "bader_charge_e": 2.86}, "Zr": {"coordination": 6.7, "bond_A": 2.137, "bader_charge_e": 2.68}, "Mg": {"coordination": 6.4, "bond_A": 2.158, "bader_charge_e": 1.78}, "O": {"coordination": 3.4, "bond_A": 2.123, "bader_charge_e": -1.32}}}, "r²SCAN": {"a_b_c_A": [5.305, 5.119, 5.196], "angles_deg": [90.0, 90.0, 99.3]}, "PBEsol": {"a_b_c_A": [5.27, 5.096, 5.184], "angles_deg": [90.0, 90.0, 99.6]}, "LDA": {"a_b_c_A": [5.214, 5.051, 5.153], "angles_deg": [90.0, 90.0, 99.4]}, "gap_eV": {"r²SCAN+rVV10": 3.52, "r²SCAN": 3.49, "PBEsol": 3.05, "LDA": 3.08, "HSE06": 4.57}, "last_filled_and_first_empty_levels'_shifts_from_the_polar_phase_eV": {"HSE06": [-0.16, -0.01]}}, "antipolar orthorhombic (Pbca)": {"search": "PET-MAD relaxed 51 starts, of which 51 kept this phase, and r²SCAN+rVV10 refined 2.", "r²SCAN+rVV10": {"a_b_c_A": [5.231, 5.003, 5.061], "volume_per_cation_site_A3": 33.12, "by_element": {"Nb": {"coordination": 6.4, "bond_A": 2.043, "bader_charge_e": 2.87}, "Zr": {"coordination": 6.8, "bond_A": 2.143, "bader_charge_e": 2.69}, "Mg": {"coordination": 6.5, "bond_A": 2.169, "bader_charge_e": 1.78}, "O": {"coordination": 3.4, "bond_A": 2.127, "bader_charge_e": -1.33}}}, "r²SCAN": {"a_b_c_A": [5.241, 5.016, 5.076]}, "PBEsol": {"a_b_c_A": [5.222, 4.994, 5.051]}, "LDA": {"a_b_c_A": [5.183, 4.958, 5.009]}, "gap_eV": {"r²SCAN+rVV10": 3.16, "r²SCAN": 3.17, "PBEsol": 2.77, "LDA": 2.76, "HSE06": 4.2}, "last_filled_and_first_empty_levels'_shifts_from_the_polar_phase_eV": {"HSE06": [0.08, -0.14]}}, "tetragonal (P4₂/nmc)": {"search": "PET-MAD relaxed 51 starts, of which 51 kept this phase, and r²SCAN+rVV10 refined 4.", "r²SCAN+rVV10": {"a_b_c_A": [5.209, 5.054, 5.064], "volume_per_cation_site_A3": 33.33, "by_element": {"Nb": {"coordination": 5.4, "bond_A": 1.99, "bader_charge_e": 2.87}, "Zr": {"coordination": 6.5, "bond_A": 2.144, "bader_charge_e": 2.69}, "Mg": {"coordination": 5.0, "bond_A": 2.075, "bader_charge_e": 1.77}, "O": {"coordination": 3.1, "bond_A": 2.117, "bader_charge_e": -1.33}}, "rms_shift_from_the_pure_phase_A": 0.17, "share_of_Hf_and_Zr_with_eight_bonds_of_those_that_vacancies_allow": 0.88}, "r²SCAN": {"a_b_c_A": [5.235, 5.065, 5.076]}, "PBEsol": {"a_b_c_A": [5.187, 5.044, 5.056]}, "LDA": {"a_b_c_A": [5.114, 5.008, 5.013]}, "gap_eV": {"r²SCAN+rVV10": 3.4, "r²SCAN": 3.44, "PBEsol": 2.98, "LDA": 3.03, "HSE06": 4.48}, "last_filled_and_first_empty_levels'_shifts_from_the_polar_phase_eV": {"HSE06": [-0.2, -0.14]}}, "non-polar orthorhombic (Pbcn)": {"search": "PET-MAD relaxed 51 starts, of which 50 kept this phase, and r²SCAN+rVV10 refined 2.", "not_found": "In r²SCAN+rVV10 it relaxed to a structure nearer to the polar phase. It ended 0.10 Å rms from the pure polar phase, with 0 atoms over 0.7 Å from its sites, and 6% of the way to the Pbcn phase. That end lies at +0.6 meV per formula unit from the polar phase."}}, "r²SCAN+rVV10_structure_of_the_polar_phase": {"cell_A": [[10.51, 0.0, 0.0], [0.0, 10.055, 0.0], [0.0, 0.0, 10.122]], "fractional_positions": {"Nb": "0.0177 0.0084 0.0019; 0.5150 0.5088 0.4953; 0.4813 0.7435 0.7501; 0.7308 0.5032 0.2453", "Zr": "0.0168 0.0062 0.4994; 0.9915 0.2437 0.2502; 0.9823 0.2419 0.7499; 0.0187 0.5074 0.0031; 0.0187 0.5064 0.4949; 0.9873 0.7371 0.2469; 0.9860 0.7379 0.7455; 0.2407 0.0127 0.2487; 0.2356 0.0079 0.7550; 0.2756 0.2531 0.0170; 0.2638 0.2418 0.5010; 0.2327 0.5054 0.7505; 0.2636 0.7369 0.0042; 0.2651 0.7373 0.4941; 0.5137 0.0141 0.0018; 0.5134 0.0155 0.4899; 0.4825 0.2409 0.7459; 0.5118 0.5061 0.0057; 0.4826 0.7417 0.2511; 0.7338 0.0103 0.2478; 0.7351 0.0073 0.7492; 0.7631 0.2413 0.9954; 0.7635 0.2382 0.4951; 0.7332 0.5093 0.7491; 0.7634 0.7450 0.0022; 0.7660 0.7404 0.4972", "Mg": "0.2343 0.5012 0.2589; 0.4807 0.2493 0.2578", "O": "0.1363 0.1429 0.1238; 0.1169 0.1431 0.3758; 0.1344 0.1436 0.6287; 0.1045 0.1324 0.8783; 0.0679 0.4068 0.1762; 0.1824 0.4061 0.4358; 0.0620 0.4106 0.6810; 0.1809 0.4071 0.9247; 0.1268 0.6498 0.1216; 0.1174 0.6449 0.3748; 0.1355 0.6421 0.6240; 0.1145 0.6450 0.8735; 0.0632 0.9153 0.1743; 0.1841 0.9089 0.4302; 0.0685 0.9074 0.6809; 0.1830 0.9133 0.9395; 0.3851 0.1009 0.1268; 0.3670 0.1126 0.3772; 0.3838 0.0990 0.6271; 0.3650 0.1108 0.8763; 0.3292 0.3502 0.1736; 0.4408 0.3500 0.4472; 0.3145 0.3376 0.6822; 0.4374 0.3445 0.9217; 0.3911 0.6169 0.1210; 0.3740 0.5984 0.3805; 0.3938 0.6071 0.6254; 0.3637 0.6075 0.8721; 0.3145 0.8398 0.1823; 0.4307 0.8420 0.4287; 0.3168 0.8312 0.6870; 0.4341 0.8418 0.9182; 0.6438 0.1372 0.1176; 0.6187 0.1483 0.3707; 0.6315 0.1374 0.6221; 0.6160 0.1463 0.8711; 0.5775 0.4143 0.1869; 0.6848 0.4185 0.4295; 0.5651 0.4129 0.6699; 0.6839 0.4144 0.9296; 0.6415 0.6408 0.1292; 0.6152 0.6383 0.3752; 0.6296 0.6468 0.6250; 0.6060 0.6483 0.8737; 0.5684 0.9047 0.1752; 0.6799 0.9076 0.4283; 0.5615 0.8974 0.6830; 0.6847 0.9098 0.9275; 0.8935 0.1095 0.1194; 0.8674 0.1023 0.3728; 0.8826 0.1054 0.6237; 0.8647 0.1018 0.8761; 0.8143 0.3451 0.1872; 0.9317 0.3370 0.4318; 0.8101 0.3370 0.6827; 0.9308 0.3409 0.9297; 0.8779 0.5979 0.1270; 0.8619 0.6020 0.3694; 0.8827 0.6035 0.6224; 0.8628 0.6155 0.8747; 0.8191 0.8400 0.1790; 0.9341 0.8364 0.4314; 0.8163 0.8391 0.6796; 0.9393 0.8516 0.9345"}}, "run_times": ["one phase's search with PET-MAD, and its r²SCAN+rVV10 relaxations in our DFT code, 20 runs (96 atoms): 113 to 396 s each on 8 vCPUs (AMD EPYC, AMD EPYC 9755, Intel Xeon).", "tighter r²SCAN+rVV10 relaxations of the phases in our DFT code, 13 runs (96 atoms): 39 to 60 s each on 8 vCPUs (AMD EPYC 9755).", "r²SCAN+rVV10 single points in our DFT code, with a search for lower electronic states and Bader charges (96 atoms): 1,780 s on 8 vCPUs (AMD EPYC 9755).", "the phases, bands and saddle relaxed again in r²SCAN, in our DFT code, with steps from PET-MAD (96 atoms): 1,654 s on 8 vCPUs (AMD EPYC 9755).", "tighter r²SCAN relaxations of the phases in our DFT code (96 atoms): 197 s on 8 vCPUs (AMD EPYC 9755).", "r²SCAN single points in our DFT code, with a search for lower electronic states (96 atoms): 856 s on 8 vCPUs (AMD EPYC 9755).", "the phases, bands and saddle relaxed again in PBEsol, in our DFT code, with steps from PET-MAD (96 atoms): 2,721 s on 8 vCPUs (AMD EPYC 9755).", "tighter PBEsol relaxations of the phases in our DFT code (96 atoms): 154 s on 8 vCPUs (AMD EPYC 9755).", "PBEsol single points in our DFT code, with a search for lower electronic states (96 atoms): 190 s on 8 vCPUs (AMD EPYC 9755).", "the phases, bands and saddle relaxed again in LDA, in our DFT code, with steps from PET-MAD (96 atoms): 1,828 s on 8 vCPUs (AMD EPYC 9755).", "tighter LDA relaxations of the phases in our DFT code (96 atoms): 133 s on 8 vCPUs (AMD EPYC 9755).", "LDA single points in our DFT code, with a search for lower electronic states (96 atoms): 167 s on 8 vCPUs (AMD EPYC 9755).", "HSE06 single points in our DFT code, with a search for lower electronic states, 2 runs (96 atoms): 54 to 58 s each on one H100.", "r²SCAN+rVV10 single points in our DFT code, with a search for lower electronic states, 3 runs (96 atoms): 189 to 219 s each on 8 vCPUs (AMD EPYC 9755)."]}